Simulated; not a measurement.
{"formula": "TaFeP", "space_group": "Pnma", "property": "plasma frequency and Fermi velocity", "method": {"name": "r²SCAN", "program": "The DFT code and BoltzTraP2 26.3.1", "known_error": "In our tests on 28 metals, its plasma frequencies missed the measured ones by 13% in the median and were mostly too high, most of all in the magnets Fe and FeSn, at 1.7 and 2.6 times the measured."}, "notes": ["BoltzTraP2 interpolated the bands from 594 irreducible k-points. The sums over the Fermi surface are at 300 K, without spin–orbit coupling. The plasma frequency is Drude's, unscreened. All electrons are taken to have one mean free path λ, which isn't calculated. Correlations that make electrons heavier are left out."], "structure": {"cell": {"a": 6.08, "b": 3.568, "c": 6.877}, "sites": [["Ta", "4c", 0.0207, 0.25, 0.177], ["Fe", "4c", 0.141, 0.25, 0.5635], ["P", "4c", 0.278, 0.25, 0.8817]], "relaxed_in": "r²SCAN", "starting_structure": "a calculated one from the Materials Project"}, "values": {"plasma_frequency_eV": 1.88, "rms_fermi_velocity_1e5_m_per_s": 2.7, "resistivity_times_mean_free_path_1e-16_ohm_m2": 38.5, "lowest_plasma_frequency_eV": 1.65, "highest_plasma_frequency_eV": 2.12, "resistivity_times_mean_free_path_along_best_axis_1e-16_ohm_m2": 30.9, "resistivity_times_mean_free_path_along_worst_axis_1e-16_ohm_m2": 48.3}, "ground_state": {"method": "r²SCAN", "program": "dft", "energy_above_hull_meV_per_atom": 0, "magnetic_order": "none"}, "notes_on_the_results": {"notes": ["The plasma frequency is 2.12 eV along b, 1.84 along c and 1.65 along a, with a root mean square of 1.88.", "The resistivity times λ is 30.9 × 10⁻¹⁶ Ω m² along b, 40.2 along c and 48.3 along a, with a harmonic mean of 38.5."]}, "run_times": {"this_property": ["r²SCAN single point with band energies, 5 runs (12 atoms, 320 k-points): from 10 s (bands at 99 k-points) to 32 s (bands at 594 k-points) on 16 vCPUs (AMD EPYC), summing to 82 s.", "BoltzTraP2, band interpolation and Boltzmann transport, 3 runs (12 atoms, 6 bands): from 3 s (99 irreducible k-points) to 4 s (594 irreducible k-points) on 4 vCPUs (AMD EPYC), summing to 10 s.", "Together these used 23 vCPU-minutes."]}}